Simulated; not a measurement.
{"formula": "Ba2ZrTe4", "space_group": "P2_1/m", "property": "effective masses", "method": {"name": "r²SCAN+rVV10 without spin–orbit coupling or phonons, as the bare bands' conductivity masses, averaged over each edge's carriers at 300 K", "program": "The DFT code and BoltzTraP2 26.3.1", "known_error": "In our tests against HSE06 with spin–orbit coupling, r²SCAN's mean masses were 8% off for the electrons of 12 semiconductors and 13% off for the holes of nine, which were mostly too light."}, "notes": ["A carrier's mass is the harmonic mean over directions.", "The distance to the next band is the least at one k-point, among the states within 0.1 eV of the edge.", "Spin–orbit coupling on its heavy atoms can change the masses markedly.", "Coordinates of k are in the reciprocal axes of the conventional cell.", "The remaining notes are on the crystal's structure and ground state.", "The gap in r²SCAN+rVV10 is typically 20 to 30% too narrow, by our tests."], "structure": {"cell": {"a": 7.853, "b": 7.705, "c": 9.707, "beta": 108.26}, "sites": [["Ba", "2e", 0.2182, 0.25, 0.0505], ["Ba", "2e", 0.2607, 0.25, 0.5677], ["Zr", "2e", 0.7722, 0.25, 0.1981], ["Te", "2e", 0.5738, 0.25, 0.3831], ["Te", "2e", 0.5918, 0.25, 0.9088], ["Te", "4f", 0.0156, 0.5132, 0.2641]], "relaxed_in": "r²SCAN+rVV10", "starting_structure": "a calculated one from the Alexandria database"}, "values": {"electron_mass_mₑ": 0.96, "electron_masses_by_direction_mₑ": {"at 3° from the normal to the ab plane": 0.74, "along b": 0.75, "at 3° from a": 2.2}, "electron_density_of_states_mass_mₑ": 1.0, "effective_density_of_conduction_states_at_300_K_per_cm3": 2.5e+19, "conduction_bottom_at": "zone-boundary point k = (0.5, 0, 0)", "distance_to_the_next_conduction_band_eV": 0.26, "hole_mass_mₑ": 0.86, "hole_masses_by_direction_mₑ": {"along b": 0.36, "at 12° from [10−1]": 2.3, "along [101]": 3.5}, "hole_density_of_states_mass_mₑ": 1.8, "effective_density_of_valence_states_at_300_K_per_cm3": 6e+19, "valence_top_at": "zone-boundary point k = (0.5, 0, 0)", "distance_to_the_next_valence_band_eV": 0.05}, "ground_state": {"method": "r²SCAN+rVV10", "program": "dft", "energy_above_hull_meV_per_atom": 90, "magnetic_order": "none"}, "run_times": {"this_property": ["r²SCAN+rVV10 single point with band energies, 6 runs (14 atoms, 3×3×3 k-mesh): from 7 s (bands at 33 k-points) to 45 s (bands at 320 k-points) on 16 vCPUs (AMD EPYC), summing to 2.9 min.", "r²SCAN+rVV10 single point with band energies (14 atoms, 3×3×3 k-mesh, bands at 1 k-point): 17 s on 4 vCPUs (AMD EPYC).", "BoltzTraP2, band interpolation and Boltzmann transport (14 atoms, 6 bands, 719 irreducible k-points): 14 s on 4 vCPUs (Intel Xeon).", "Together these used 48 vCPU-minutes."]}}